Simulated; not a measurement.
{"material": "HfIr₃ on Si(111)", "family": "metallic compounds on silicon and germanium", "design": {"semiconductor": "Si", "face": "(111)", "contact": "HfIr3"}, "name": "HfIr₃ on Si(111)", "semiconductor": "Si", "semiconductor_face": "(111)", "contact": "HfIr3", "contact_structure": "relaxed from COD 1522740", "contact_space_group": "Pm-3m", "spin": "none, so any magnetic order is left out", "terminating_element": null, "segregated_element": null, "method": "Periodic cells of alternating semiconductor and contact, each with two interfaces and its own orientation of the contact, which takes the strain. The learned potential PET-MAD chose each cell's endings and arrangement. Our DFT code then relaxed all but the semiconductor's middle in r²SCAN (PAW, 480 eV). A barrier joins r²SCAN's Fermi level to the bulk's HSE06 band edges through the electrostatic potential in that middle, with spin–orbit coupling in the valence edge. It and the interface energy are means of the cell's two interfaces. The interface energy is against the bulk semiconductor and the strained contact, whose strain energy is the learned potential's, at the chemical potentials given, and against the pure element for any added atoms. A relaxation has settled once its forces are under 0.12 eV/Å and the next step promises under 0.03 eV, or once they are under 0.35 eV/Å and two steps have gained under 0.03 eV.", "check_against_measurements": {"summary": "This method failed its comparison with measurements on such contacts. Against published barriers of 12 compound contacts on Si and Ge, half of them sputtered nitrides and most with one reading, it was 0.30 eV off (root mean square). The difference between two contacts was 0.36 eV off, which is worse than the 0.26 eV of predicting none, and had the right sign in only 7 of 18 pairs that differ by 0.2 eV or more. Three of the nitrides, including the worst miss, had an amorphous layer at the interface, which the calculation lacks, but it fails without them too. SiGe and interface energies are unchecked. So these values are this method's, and aren't known to be a real contact's.", "properties": {}}, "notes": ["every interface is clean and at 0 K; the search lets the outer 3 to 4 Å of each crystal mix, which for a reactive metal can take up most or all of the contact, as that may be only 11 Å thick", "the search is short and can miss the lowest arrangement, and the barriers have no image lowering or band bending", "the k-mesh is shifted to leave out the zone's centre, so states at a band's very edge aren't sampled; a negative barrier means that the Fermi level lies in the band, and its size is rough", "VASP supplied the band edges' small steps from the k-mesh to the true extrema, and the spin–orbit shift"], "caution": "Some of these results are doubtful; see the notes after them.", "electron_barrier_eV": 0.46, "hole_barrier_eV": 0.65, "hse06_band_gap_eV": 1.12, "interface_energy_J_per_m2": -0.1, "values_are": "means over the cells", "cells_without_a_result": 0, "barrier_standard_error_eV": 0.15, "barrier_standard_error_is": "from these cells' scatter", "chemical_potentials_against_the_elements_eV": {"Si": 0.0, "Hf": -1.7, "Ir": -0.57}, "cells": [{"contact_face": "(111)", "contact_strains_percent": [3.5, 3.5], "area_angstrom2": 115.3, "formula": "Hf24Ir72Si128", "electron_barrier_eV": 0.32, "hole_barrier_eV": 0.8, "interface_energy_J_per_m2": -0.04, "k_mesh": [4, 4, 1], "largest_force_eV_per_angstrom": 0.092, "relaxation_settled": true, "thickest_mixed_layer_angstrom": 0.0, "contact_atoms": 96, "contact_atoms_over_3.6_angstrom_from_the_semiconductors": 64, "structure_from_the_learned_potential": {"lattice_angstrom": [[11.539, 0.0, 0.0], [-5.77, 9.993, 0.0], [-0.012, -1.119, 35.922]], "species": ["Hf", "Hf", "Hf", "Ir", "Ir", "Ir", "Ir", "Ir", "Ir", "Hf", "Ir", "Ir", "Ir", "Ir", "Ir", "Ir", "Hf", "Hf", "Hf", "Ir", "Ir", "Ir", "Hf", "Ir", "Ir", "Ir", "Ir", "Ir", "Ir", "Ir", "Ir", "Ir", "Si", "Si", "Si", "Si", "Si", "Si", "Si", "Si", "Si", "Si", "Si", "Si", "Si", "Si", "Si", "Si", "Si", "Si", "Si", "Si", "Si", "Si", "Si", "Si", "Si", "Si", "Si", "Si", "Si", "Si", "Si", "Si", "Si", "Si", "Si", "Si", "Si", "Si", "Si", "Si", "Si", "Si", "Si", "Si", "Si", "Si", "Si", "Si", "Si", "Si", "Si", "Si", "Si", "Si", "Si", "Si", "Si", "Si", "Si", "Si", "Si", "Si", "Si", "Si", "Si", "Si", "Si", "Si", "Si", "Si", "Si", "Si", "Si", "Si", "Si", "Si", "Si", "Si", "Si", "Si", "Si", "Si", "Si", "Si", "Si", "Si", "Si", "Si", "Si", "Si", "Si", "Si", "Si", "Si", "Si", "Si", "Si", "Si", "Si", "Si", "Si", "Si", "Si", "Si", "Si", "Si", "Si", "Si", "Si", "Si", "Si", "Si", "Si", "Si", "Si", "Si", "Si", "Si", "Si", "Si", "Si", "Si", "Si", "Si", "Si", "Si", "Si", "Si", "Ir", "Ir", "Ir", "Ir", "Ir", "Ir", "Ir", "Ir", "Ir", "Hf", "Ir", "Ir", "Hf", "Ir", "Hf", "Hf", "Ir", "Ir", "Ir", "Ir", "Ir", "Ir", "Hf", "Ir", "Ir", "Ir", "Ir", "Ir", "Ir", "Hf", "Hf", "Hf", "Hf", "Hf", "Hf", "Hf", "Ir", "Ir", "Ir", "Ir", "Ir", "Ir", "Ir", "Ir", "Ir", "Ir", "Ir", "Ir", "Hf", "Hf", "Hf", "Hf", "Ir", "Ir", "Ir", "Ir", "Ir", "Ir", "Ir", "Ir", "Ir", "Ir", "Ir", "Ir"], "cartesian_positions_angstrom": [[1.926, 8.879, -14.692], [-0.945, 3.903, -14.685], [4.797, 3.904, -14.686], [9.172, 1.376, -14.648], [6.225, 1.376, -14.651], [7.701, 3.927, -14.652], [1.93, 3.905, -14.573], [0.499, 6.389, -14.582], [3.36, 6.391, -14.583], [-3.843, 8.894, -14.525], [4.823, 8.884, -14.538], [-0.96, 8.885, -14.538], [0.496, 1.392, -14.53], [3.364, 1.391, -14.529], [6.255, 6.404, -14.54], [-2.396, 6.405, -14.542], [10.541, 0.586, -12.454], [4.855, 0.585, -12.454], [7.699, 5.511, -12.462], [7.698, 0.625, -12.432], [6.312, 3.027, -12.434], [9.083, 3.026, -12.428], [1.928, 5.56, -12.442], [0.51, 8.077, -12.286], [3.347, 8.076, -12.288], [-0.96, 5.531, -12.288], [4.82, 5.531, -12.288], [0.457, 3.07, -12.282], [3.401, 3.07, -12.282], [6.114, 7.976, -12.078], [-2.255, 7.975, -12.08], [1.93, 0.725, -12.076], [1.93, 9.119, -10.673], [5.017, 3.783, -10.673], [-1.158, 3.783, -10.671], [7.692, 2.227, -10.676], [1.928, 2.745, -10.553], [4.368, 6.97, -10.556], [-0.506, 6.966, -10.556], [-5.044, 9.587, -10.34], [-2.633, 9.586, -10.342], [-3.84, 7.498, -10.342], [1.932, 9.922, -8.388], [5.711, 3.368, -8.388], [-1.853, 3.375, -8.388], [-0.032, 6.685, -8.24], [1.93, 3.29, -8.238], [3.887, 6.686, -8.242], [-3.841, 6.674, -8.176], [-1.926, 9.99, -8.172], [-5.757, 9.989, -8.174], [5.804, 1.126, -7.551], [9.595, 1.132, -7.552], [7.697, 4.413, -7.55], [0.012, 4.446, -7.462], [3.848, 4.448, -7.463], [1.928, 7.769, -7.462], [5.776, 7.775, -7.399], [1.927, 1.108, -7.399], [-1.921, 7.776, -7.398], [7.693, 4.442, -5.104], [5.77, 7.773, -5.104], [9.616, 1.11, -5.104], [0.0, 4.442, -5.104], [-1.923, 7.773, -5.104], [1.923, 1.11, -5.104], [3.846, 4.442, -5.104], [1.923, 7.773, -5.104], [5.77, 1.11, -5.104], [-1.923, 5.552, -4.318], [-3.846, 8.883, -4.318], [0.0, 2.221, -4.318], [1.923, 5.552, -4.318], [0.0, 8.883, -4.318], [3.846, 2.221, -4.318], [5.77, 5.552, -4.318], [3.846, 8.883, -4.318], [7.693, 2.221, -4.318], [-1.923, 5.552, -1.963], [-3.846, 8.883, -1.963], [0.0, 2.221, -1.963], [1.923, 5.552, -1.963], [0.0, 8.883, -1.963], [3.846, 2.221, -1.963], [5.77, 5.552, -1.963], [3.846, 8.883, -1.963], [7.693, 2.221, -1.963], [0.0, 6.662, -1.178], [-1.923, 9.993, -1.178], [1.923, 3.331, -1.178], [3.846, 6.662, -1.178], [1.923, 9.993, -1.178], [5.77, 3.331, -1.178], [-3.846, 6.662, -1.178], [0.0, 0.0, -1.178], [-1.923, 3.331, -1.178], [0.0, 6.662, 1.178], [-1.923, 9.993, 1.178], [1.923, 3.331, 1.178], [3.846, 6.662, 1.178], [1.923, 9.993, 1.178], [5.77, 3.331, 1.178], [-3.846, 6.662, 1.178], [5.77, 9.993, 1.178], [-1.923, 3.331, 1.178], [1.923, 7.773, 1.963], [5.77, 1.11, 1.963], [3.846, 4.442, 1.963], [5.77, 7.773, 1.963], [9.616, 1.11, 1.963], [7.693, 4.442, 1.963], [-1.923, 7.773, 1.963], [1.923, 1.11, 1.963], [0.0, 4.442, 1.963], [1.923, 7.773, 4.318], [5.77, 1.11, 4.318], [3.846, 4.442, 4.318], [5.77, 7.773, 4.318], [9.616, 1.11, 4.318], [7.693, 4.442, 4.318], [-1.923, 7.773, 4.318], [1.923, 1.11, 4.318], [0.0, 4.442, 4.318], [3.846, 8.883, 5.104], [7.693, 2.221, 5.104], [5.77, 5.552, 5.104], [-3.846, 8.883, 5.104], [0.0, 2.221, 5.104], [-1.923, 5.552, 5.104], [0.0, 8.883, 5.104], [3.846, 2.221, 5.104], [1.923, 5.552, 5.104], [3.839, 8.88, 7.399], [-0.004, 8.882, 7.4], [1.917, 5.55, 7.399], [-0.003, 2.217, 7.462], [3.838, 2.217, 7.464], [-3.852, 8.888, 7.464], [5.792, 5.538, 7.551], [-1.954, 5.535, 7.552], [7.687, 2.252, 7.552], [1.918, 9.983, 8.173], [3.831, 6.664, 8.174], [0.004, 6.666, 8.173], [1.918, 3.368, 8.24], [5.727, 9.972, 8.24], [-1.894, 9.971, 8.243], [5.7, 3.297, 8.39], [-1.866, 3.293, 8.388], [-3.85, 6.735, 8.39], [3.12, 7.082, 10.341], [0.709, 7.079, 10.342], [1.915, 9.169, 10.346], [1.913, 3.93, 10.551], [5.243, 9.699, 10.556], [-1.415, 9.695, 10.557], [7.685, 4.448, 10.674], [-3.855, 7.545, 10.676], [-1.171, 2.895, 10.678], [5.0, 2.896, 10.679], [0.328, 8.688, 12.079], [1.918, 5.943, 12.076], [3.5, 8.687, 12.082], [4.804, 1.142, 12.289], [6.261, 8.588, 12.287], [10.565, 1.141, 12.288], [-2.435, 8.589, 12.291], [0.449, 3.599, 12.287], [3.38, 3.598, 12.287], [1.914, 1.109, 12.443], [6.303, 3.644, 12.434], [7.685, 6.044, 12.431], [4.841, 6.085, 12.453], [9.064, 3.643, 12.433], [-1.013, 6.084, 12.454], [7.683, 1.159, 12.466], [4.796, 7.775, 14.539], [3.351, 5.281, 14.53], [-0.96, 7.776, 14.539], [0.481, 5.279, 14.531], [9.131, 0.266, 14.543], [6.241, 0.267, 14.544], [1.913, 7.774, 14.521], [0.484, 0.282, 14.582], [3.347, 0.281, 14.583], [1.917, 2.76, 14.577], [6.211, 5.296, 14.651], [7.688, 2.74, 14.658], [-2.38, 5.296, 14.652], [4.784, 2.772, 14.684], [-0.958, 2.772, 14.683], [-3.857, 7.789, 14.689], [-0.977, 9.431, 16.846], [1.913, 4.451, 16.826], [4.803, 9.431, 16.845], [7.682, 4.459, 16.88], [3.336, 6.946, 16.796], [6.234, 1.924, 16.848], [-2.392, 6.952, 16.856], [0.489, 1.94, 16.844], [1.917, 9.405, 16.8], [4.776, 4.457, 16.844], [-3.853, 9.449, 16.856], [-0.941, 4.457, 16.844], [0.497, 6.948, 16.796], [3.344, 1.942, 16.845], [6.225, 6.954, 16.857], [9.138, 1.926, 16.85], [1.914, 1.105, 19.094], [-0.966, 6.119, 19.075], [7.684, 1.097, 19.042], [4.793, 6.119, 19.075], [0.454, 8.593, 19.065], [3.341, 3.612, 19.078], [6.264, 8.599, 19.126], [9.135, 3.628, 19.073], [4.776, 1.093, 19.079], [1.917, 6.095, 19.066], [10.598, 1.092, 19.079], [7.687, 6.137, 19.122], [-2.429, 8.601, 19.127], [0.492, 3.613, 19.079], [3.38, 8.595, 19.066], [6.239, 3.63, 19.075]]}, "structure_relaxed_in_r2scan": {"lattice_angstrom": [[11.539, 0.0, 0.0], [-5.77, 9.993, 0.0], [-0.006, -1.118, 35.878]], "species": ["Hf", "Hf", "Hf", "Ir", "Ir", "Ir", "Ir", "Ir", "Ir", "Hf", "Ir", "Ir", "Ir", "Ir", "Ir", "Ir", "Hf", "Hf", "Hf", "Ir", "Ir", "Ir", "Hf", "Ir", "Ir", "Ir", "Ir", "Ir", "Ir", "Ir", "Ir", "Ir", "Si", "Si", "Si", "Si", "Si", "Si", "Si", "Si", "Si", "Si", "Si", "Si", "Si", "Si", "Si", "Si", "Si", "Si", "Si", "Si", "Si", "Si", "Si", "Si", "Si", "Si", "Si", "Si", "Si", "Si", "Si", "Si", "Si", "Si", "Si", "Si", "Si", "Si", "Si", "Si", "Si", "Si", "Si", "Si", "Si", "Si", "Si", "Si", "Si", "Si", "Si", "Si", "Si", "Si", "Si", "Si", "Si", "Si", "Si", "Si", "Si", "Si", "Si", "Si", "Si", "Si", "Si", "Si", "Si", "Si", "Si", "Si", "Si", "Si", "Si", "Si", "Si", "Si", "Si", "Si", "Si", "Si", "Si", "Si", "Si", "Si", "Si", "Si", "Si", "Si", "Si", "Si", "Si", "Si", "Si", "Si", "Si", "Si", "Si", "Si", "Si", "Si", "Si", "Si", "Si", "Si", "Si", "Si", "Si", "Si", "Si", "Si", "Si", "Si", "Si", "Si", "Si", "Si", "Si", "Si", "Si", "Si", "Si", "Si", "Si", "Si", "Si", "Si", "Ir", "Ir", "Ir", "Ir", "Ir", "Ir", "Ir", "Ir", "Ir", "Hf", "Ir", "Ir", "Hf", "Ir", "Hf", "Hf", "Ir", "Ir", "Ir", "Ir", "Ir", "Ir", "Hf", "Ir", "Ir", "Ir", "Ir", "Ir", "Ir", "Hf", "Hf", "Hf", "Hf", "Hf", "Hf", "Hf", "Ir", "Ir", "Ir", "Ir", "Ir", "Ir", "Ir", "Ir", "Ir", "Ir", "Ir", "Ir", "Hf", "Hf", "Hf", "Hf", "Ir", "Ir", "Ir", "Ir", "Ir", "Ir", "Ir", "Ir", "Ir", "Ir", "Ir", "Ir"], "cartesian_positions_angstrom": [[1.929, 8.866, -14.669], [-0.937, 3.901, -14.659], [4.799, 3.898, -14.656], [9.166, 1.372, -14.647], [6.233, 1.371, -14.64], [7.701, 3.931, -14.638], [1.932, 3.899, -14.558], [0.489, 6.393, -14.568], [3.368, 6.387, -14.564], [-3.838, 8.887, -14.525], [4.81, 8.871, -14.523], [-0.952, 8.87, -14.525], [0.502, 1.399, -14.516], [3.356, 1.403, -14.516], [6.239, 6.398, -14.521], [-2.386, 6.397, -14.523], [10.538, 0.586, -12.475], [4.862, 0.584, -12.475], [7.7, 5.501, -12.474], [7.701, 0.625, -12.44], [6.314, 3.024, -12.438], [9.083, 3.02, -12.44], [1.928, 5.558, -12.452], [0.517, 8.085, -12.275], [3.339, 8.089, -12.273], [-0.967, 5.515, -12.274], [4.826, 5.515, -12.271], [0.443, 3.068, -12.27], [3.414, 3.067, -12.269], [6.111, 7.97, -12.024], [-2.257, 7.973, -12.027], [1.93, 0.728, -12.022], [1.922, 9.132, -10.684], [5.027, 3.768, -10.682], [-1.174, 3.77, -10.685], [7.702, 2.22, -10.694], [1.928, 2.778, -10.553], [4.333, 6.947, -10.556], [-0.479, 6.947, -10.557], [-5.065, 9.594, -10.357], [-2.616, 9.594, -10.356], [-3.841, 7.474, -10.357], [1.926, 9.936, -8.402], [5.718, 3.365, -8.401], [-1.87, 3.362, -8.403], [-0.028, 6.682, -8.246], [1.926, 3.297, -8.244], [3.878, 6.682, -8.247], [-3.844, 6.673, -8.176], [-1.928, 9.991, -8.173], [-5.76, 9.991, -8.175], [5.803, 1.132, -7.55], [9.587, 1.13, -7.55], [7.694, 4.408, -7.55], [-0.009, 4.438, -7.462], [3.856, 4.439, -7.461], [1.925, 7.786, -7.462], [5.772, 7.774, -7.401], [1.925, 1.112, -7.4], [-1.922, 7.775, -7.4], [7.693, 4.442, -5.104], [5.77, 7.773, -5.104], [9.616, 1.11, -5.104], [0.0, 4.442, -5.104], [-1.923, 7.773, -5.104], [1.923, 1.11, -5.104], [3.846, 4.442, -5.104], [1.923, 7.773, -5.104], [5.77, 1.11, -5.104], [-1.923, 5.552, -4.318], [-3.846, 8.883, -4.318], [0.0, 2.221, -4.318], [1.923, 5.552, -4.318], [0.0, 8.883, -4.318], [3.846, 2.221, -4.318], [5.77, 5.552, -4.318], [3.846, 8.883, -4.318], [7.693, 2.221, -4.318], [-1.923, 5.552, -1.963], [-3.846, 8.883, -1.963], [0.0, 2.221, -1.963], [1.923, 5.552, -1.963], [0.0, 8.883, -1.963], [3.846, 2.221, -1.963], [5.77, 5.552, -1.963], [3.846, 8.883, -1.963], [7.693, 2.221, -1.963], [0.0, 6.662, -1.178], [-1.923, 9.993, -1.178], [1.923, 3.331, -1.178], [3.846, 6.662, -1.178], [1.923, 9.993, -1.178], [5.77, 3.331, -1.178], [-3.846, 6.662, -1.178], [0.0, 0.0, -1.178], [-1.923, 3.331, -1.178], [0.0, 6.662, 1.178], [-1.923, 9.993, 1.178], [1.923, 3.331, 1.178], [3.846, 6.662, 1.178], [1.923, 9.993, 1.178], [5.77, 3.331, 1.178], [-3.846, 6.662, 1.178], [5.77, 9.993, 1.178], [-1.923, 3.331, 1.178], [1.923, 7.773, 1.963], [5.77, 1.11, 1.963], [3.846, 4.442, 1.963], [5.77, 7.773, 1.963], [9.616, 1.11, 1.963], [7.693, 4.442, 1.963], [-1.923, 7.773, 1.963], [1.923, 1.11, 1.963], [0.0, 4.442, 1.963], [1.923, 7.773, 4.318], [5.77, 1.11, 4.318], [3.846, 4.442, 4.318], [5.77, 7.773, 4.318], [9.616, 1.11, 4.318], [7.693, 4.442, 4.318], [-1.923, 7.773, 4.318], [1.923, 1.11, 4.318], [0.0, 4.442, 4.318], [3.846, 8.883, 5.104], [7.693, 2.221, 5.104], [5.77, 5.552, 5.104], [-3.846, 8.883, 5.104], [0.0, 2.221, 5.104], [-1.923, 5.552, 5.104], [0.0, 8.883, 5.104], [3.846, 2.221, 5.104], [1.923, 5.552, 5.104], [3.842, 8.882, 7.402], [-0.002, 8.883, 7.401], [1.92, 5.554, 7.401], [-0.01, 2.224, 7.463], [3.854, 2.227, 7.464], [-3.849, 8.872, 7.464], [5.797, 5.534, 7.551], [-1.958, 5.534, 7.552], [7.69, 2.257, 7.551], [1.919, 9.985, 8.177], [3.835, 6.667, 8.178], [0.003, 6.667, 8.177], [1.92, 3.368, 8.246], [5.734, 9.974, 8.25], [-1.896, 9.976, 8.249], [5.715, 3.303, 8.406], [-1.873, 3.299, 8.402], [-3.852, 6.722, 8.406], [3.139, 7.068, 10.361], [0.69, 7.067, 10.36], [1.914, 9.187, 10.36], [1.914, 3.891, 10.557], [5.278, 9.715, 10.561], [-1.446, 9.714, 10.562], [7.677, 4.45, 10.698], [-3.848, 7.529, 10.689], [-1.184, 2.9, 10.686], [5.016, 2.898, 10.69], [0.328, 8.69, 12.03], [1.914, 5.94, 12.026], [3.501, 8.692, 12.029], [4.809, 1.154, 12.279], [6.272, 8.573, 12.278], [10.556, 1.154, 12.276], [-2.444, 8.578, 12.28], [0.429, 3.601, 12.274], [3.398, 3.6, 12.275], [1.914, 1.111, 12.455], [6.298, 3.649, 12.446], [7.681, 6.044, 12.445], [4.842, 6.084, 12.482], [9.066, 3.646, 12.441], [-1.02, 6.085, 12.481], [7.681, 1.167, 12.481], [4.801, 7.794, 14.529], [3.34, 5.27, 14.522], [-0.976, 7.794, 14.53], [0.485, 5.265, 14.522], [9.142, 0.271, 14.528], [6.227, 0.273, 14.529], [1.91, 7.776, 14.531], [0.474, 0.282, 14.569], [3.352, 0.277, 14.574], [1.91, 2.771, 14.564], [6.215, 5.297, 14.654], [7.68, 2.74, 14.644], [-2.392, 5.297, 14.646], [4.778, 2.769, 14.665], [-0.959, 2.771, 14.662], [-3.858, 7.797, 14.675], [-0.971, 9.432, 16.836], [1.913, 4.447, 16.824], [4.799, 9.434, 16.833], [7.683, 4.453, 16.872], [3.348, 6.936, 16.78], [6.23, 1.934, 16.835], [-2.406, 6.952, 16.848], [0.484, 1.946, 16.821], [1.916, 9.418, 16.784], [4.769, 4.45, 16.827], [-3.854, 9.439, 16.842], [-0.945, 4.446, 16.826], [0.484, 6.936, 16.78], [3.346, 1.947, 16.821], [6.233, 6.96, 16.846], [9.144, 1.937, 16.833], [1.922, 1.104, 19.062], [-0.964, 6.113, 19.05], [7.691, 1.098, 19.013], [4.806, 6.111, 19.052], [0.471, 8.593, 19.037], [3.351, 3.605, 19.064], [6.257, 8.608, 19.105], [9.144, 3.617, 19.05], [4.78, 1.105, 19.058], [1.92, 6.105, 19.043], [10.605, 1.102, 19.057], [7.689, 6.128, 19.1], [-2.42, 8.608, 19.104], [0.488, 3.605, 19.063], [3.372, 8.584, 19.038], [6.23, 3.614, 19.052]]}}, {"contact_face": "(110)", "contact_strains_percent": [6.7, -4.4], "area_angstrom2": 89.7, "formula": "Hf20Ir63Si104", "electron_barrier_eV": 0.61, "hole_barrier_eV": 0.51, "interface_energy_J_per_m2": -0.17, "rough_electron_barriers_at_the_semiconductors_upper_and_lower_faces_from_the_field_in_its_middle_eV": [0.4, 0.82], "depth_of_the_deepest_atom_whose_bonding_differs_from_the_bulks_angstrom": 4.0, "k_mesh": [4, 2, 1], "largest_force_eV_per_angstrom": 0.068, "relaxation_settled": true, "thickest_mixed_layer_angstrom": 3.0, "contact_atoms": 83, "contact_atoms_over_3.6_angstrom_from_the_semiconductors": 44, "structure_from_the_learned_potential": {"lattice_angstrom": [[0.0, 6.662, 0.0], [-13.463, -3.331, 0.0], [5.558, 2.826, 36.763]], "species": ["Ir", "Ir", "Ir", "Ir", "Ir", "Ir", "Ir", "Ir", "Hf", "Hf", "Hf", "Ir", "Hf", "Ir", "Ir", "Ir", "Si", "Si", "Ir", "Ir", "Ir", "Ir", "Ir", "Si", "Si", "Si", "Ir", "Si", "Ir", "Si", "Si", "Si", "Ir", "Si", "Si", "Si", "Si", "Ir", "Si", "Si", "Si", "Si", "Si", "Si", "Si", "Si", "Si", "Si", "Si", "Si", "Si", "Si", "Si", "Si", "Si", "Si", "Si", "Si", "Si", "Si", "Si", "Si", "Si", "Si", "Si", "Si", "Si", "Si", "Si", "Si", "Si", "Si", "Si", "Si", "Si", "Si", "Si", "Si", "Si", "Si", "Si", "Si", "Si", "Si", "Si", "Si", "Si", "Si", "Si", "Si", "Si", "Si", "Si", "Si", "Si", "Si", "Si", "Si", "Si", "Si", "Si", "Si", "Si", "Si", "Si", "Si", "Si", "Si", "Si", "Si", "Si", "Si", "Si", "Si", "Si", "Si", "Si", "Si", "Si", "Si", "Si", "Si", "Si", "Ir", "Ir", "Si", "Si", "Si", "Si", "Si", "Si", "Ir", "Ir", "Ir", "Ir", "Hf", "Hf", "Hf", "Hf", "Ir", "Ir", "Ir", "Ir", "Ir", "Ir", "Ir", "Ir", "Ir", "Ir", "Hf", "Ir", "Ir", "Hf", "Hf", "Hf", "Ir", "Ir", "Ir", "Ir", "Ir", "Ir", "Ir", "Ir", "Hf", "Hf", "Hf", "Hf", "Ir", "Ir", "Ir", "Ir", "Ir", "Ir", "Ir", "Ir", "Ir", "Ir", "Ir", "Ir", "Hf", "Hf", "Hf", "Hf", "Ir", "Ir", "Ir", "Ir"], "cartesian_positions_angstrom": [[-7.972, -0.88, -15.749], [-4.591, 1.563, -15.704], [-1.265, 4.094, -15.696], [-9.661, 1.152, -15.696], [-12.985, -1.28, -15.694], [-11.325, 3.246, -15.684], [-6.31, 3.663, -15.648], [-2.909, -0.46, -15.642], [-3.77, 3.87, -14.413], [-10.508, -1.184, -14.391], [-0.413, 6.4, -14.36], [-2.085, 1.829, -14.357], [-6.967, 1.437, -14.314], [-5.433, -0.712, -14.319], [-12.167, 0.985, -14.257], [-8.772, 3.436, -14.228], [-7.62, -1.104, -13.416], [-9.81, 1.4, -13.345], [-12.951, -1.32, -12.966], [-1.311, 4.034, -12.875], [-3.122, -0.294, -12.848], [-6.36, 3.643, -12.755], [-11.099, 3.185, -12.509], [-1.617, 1.371, -12.029], [-12.868, 1.687, -11.99], [-4.572, 4.8, -11.862], [-3.734, 2.462, -11.803], [-8.597, 4.048, -11.81], [-8.914, -0.091, -11.743], [-11.009, -1.313, -11.529], [-1.72, 5.657, -11.063], [-4.484, 0.329, -10.713], [-13.33, -2.965, -10.729], [-5.91, 2.621, -10.656], [-9.524, 2.259, -10.6], [-13.394, -0.531, -10.625], [-7.005, 0.498, -10.477], [-11.381, 0.724, -10.49], [-2.231, 3.514, -10.357], [-0.007, 0.032, -8.386], [-3.859, 0.033, -8.366], [-9.6, 3.231, -8.327], [-5.77, 3.293, -8.334], [-7.598, -0.003, -8.235], [-11.522, 0.025, -8.233], [-1.945, 3.338, -8.062], [-7.688, 4.399, -7.528], [-11.529, -2.252, -7.514], [-3.902, 4.482, -7.486], [-1.923, 1.076, -7.466], [-9.568, 1.071, -7.43], [-13.444, 1.165, -7.446], [-5.719, 1.124, -7.415], [-7.693, 4.442, -5.104], [-3.846, 4.442, -5.104], [-5.77, 1.11, -5.104], [0.0, 4.442, -5.104], [-1.923, 1.11, -5.104], [-9.616, 1.11, -5.104], [-11.539, -2.221, -5.104], [-5.77, -1.11, -4.318], [-1.923, 5.552, -4.318], [-3.846, 2.221, -4.318], [-11.539, 2.221, -4.318], [0.0, 2.221, -4.318], [-7.693, 2.221, -4.318], [-9.616, -1.11, -4.318], [-5.77, -1.11, -1.963], [-1.923, 5.552, -1.963], [-3.846, 2.221, -1.963], [-11.539, 2.221, -1.963], [0.0, 2.221, -1.963], [-7.693, 2.221, -1.963], [-9.616, -1.11, -1.963], [-3.846, 0.0, -1.178], [0.0, 6.662, -1.178], [-1.923, 3.331, -1.178], [-9.616, 3.331, -1.178], [-11.539, 0.0, -1.178], [-5.77, 3.331, -1.178], [-7.693, 0.0, -1.178], [-3.846, 0.0, 1.178], [0.0, 6.662, 1.178], [-1.923, 3.331, 1.178], [-9.616, 3.331, 1.178], [-11.539, 0.0, 1.178], [-5.77, 3.331, 1.178], [-7.693, 0.0, 1.178], [-1.923, 1.11, 1.963], [-11.539, -2.221, 1.963], [0.0, 4.442, 1.963], [-7.693, 4.442, 1.963], [-9.616, 1.11, 1.963], [-3.846, 4.442, 1.963], [-5.77, 1.11, 1.963], [-1.923, 1.11, 4.318], [-11.539, -2.221, 4.318], [0.0, 4.442, 4.318], [-7.693, 4.442, 4.318], [-9.616, 1.11, 4.318], [-3.846, 4.442, 4.318], [-5.77, 1.11, 4.318], [0.0, 2.221, 5.104], [-9.616, -1.11, 5.104], [-11.539, 2.221, 5.104], [-5.77, -1.11, 5.104], [-7.693, 2.221, 5.104], [-1.923, 5.552, 5.104], [-3.846, 2.221, 5.104], [-13.295, -1.348, 7.409], [-2.097, 5.443, 7.411], [-7.584, 2.358, 7.405], [-9.436, -0.996, 7.426], [-5.753, -0.981, 7.514], [-11.46, 2.137, 7.496], [-3.967, 2.259, 7.578], [-9.558, 3.432, 8.029], [-0.073, 6.38, 8.134], [-11.441, -0.152, 8.162], [-7.601, 0.198, 8.306], [-3.826, 0.033, 8.419], [-5.879, 3.595, 8.626], [-0.845, 3.472, 8.869], [-3.158, 3.896, 9.057], [-12.605, 1.386, 9.911], [-9.213, 3.369, 10.3], [-2.335, 2.027, 10.318], [-0.718, 0.064, 10.382], [-7.768, 1.477, 10.343], [-11.2, -0.55, 10.492], [-4.75, 4.703, 10.803], [-3.146, -0.17, 10.742], [-6.846, 3.618, 10.954], [-13.433, -1.112, 11.229], [-10.017, 1.322, 11.352], [-4.96, 1.752, 11.493], [-8.36, -0.86, 11.493], [-11.673, 3.466, 11.584], [-1.599, 4.345, 11.594], [-5.793, -0.629, 12.596], [-2.457, 1.931, 12.71], [-7.468, 1.456, 12.734], [-12.52, 1.14, 12.761], [-9.157, 3.599, 12.793], [-0.701, -0.073, 12.832], [-10.817, -0.961, 12.85], [-4.066, 3.988, 12.916], [-4.959, 1.696, 14.108], [-8.296, -0.779, 14.14], [-6.634, 3.793, 14.158], [-1.584, 4.244, 14.201], [-11.677, 3.412, 14.207], [-13.344, -1.14, 14.192], [-3.273, -0.35, 14.186], [-10.003, 1.31, 14.203], [-5.792, -0.575, 15.514], [-2.419, 1.94, 15.535], [-9.139, 3.602, 15.542], [-12.514, 1.114, 15.554], [-4.125, 4.003, 15.612], [-0.743, -0.138, 15.58], [-7.469, 1.512, 15.524], [-10.829, -0.977, 15.588], [-4.967, 1.7, 16.924], [-1.56, 4.234, 16.97], [-8.304, -0.77, 16.934], [-11.678, 3.393, 16.959], [-6.629, 3.802, 16.91], [-3.259, -0.362, 16.914], [-9.983, 1.319, 16.932], [-13.348, -1.181, 16.927], [-4.104, 3.999, 18.304], [-0.738, -0.142, 18.342], [-7.463, 1.519, 18.298], [-10.823, -0.973, 18.329], [-2.426, 1.934, 18.272], [-12.512, 1.109, 18.342], [-5.79, -0.573, 18.322], [-9.145, 3.611, 18.322], [-3.274, -0.364, 19.667], [-13.36, -1.19, 19.667], [-6.641, 3.805, 19.673], [-9.967, 1.316, 19.655], [-4.941, 1.726, 19.685], [-1.592, 4.228, 19.735], [-8.294, -0.763, 19.714], [-11.672, 3.4, 19.696]]}, "structure_relaxed_in_r2scan": {"lattice_angstrom": [[0.0, 6.662, 0.0], [-13.463, -3.331, 0.0], [5.544, 2.826, 36.706]], "species": ["Ir", "Ir", "Ir", "Ir", "Ir", "Ir", "Ir", "Ir", "Hf", "Hf", "Hf", "Ir", "Hf", "Ir", "Ir", "Ir", "Si", "Si", "Ir", "Ir", "Ir", "Ir", "Ir", "Si", "Si", "Si", "Ir", "Si", "Ir", "Si", "Si", "Si", "Ir", "Si", "Si", "Si", "Si", "Ir", "Si", "Si", "Si", "Si", "Si", "Si", "Si", "Si", "Si", "Si", "Si", "Si", "Si", "Si", "Si", "Si", "Si", "Si", "Si", "Si", "Si", "Si", "Si", "Si", "Si", "Si", "Si", "Si", "Si", "Si", "Si", "Si", "Si", "Si", "Si", "Si", "Si", "Si", "Si", "Si", "Si", "Si", "Si", "Si", "Si", "Si", "Si", "Si", "Si", "Si", "Si", "Si", "Si", "Si", "Si", "Si", "Si", "Si", "Si", "Si", "Si", "Si", "Si", "Si", "Si", "Si", "Si", "Si", "Si", "Si", "Si", "Si", "Si", "Si", "Si", "Si", "Si", "Si", "Si", "Si", "Si", "Si", "Si", "Si", "Si", "Ir", "Ir", "Si", "Si", "Si", "Si", "Si", "Si", "Ir", "Ir", "Ir", "Ir", "Hf", "Hf", "Hf", "Hf", "Ir", "Ir", "Ir", "Ir", "Ir", "Ir", "Ir", "Ir", "Ir", "Ir", "Hf", "Ir", "Ir", "Hf", "Hf", "Hf", "Ir", "Ir", "Ir", "Ir", "Ir", "Ir", "Ir", "Ir", "Hf", "Hf", "Hf", "Hf", "Ir", "Ir", "Ir", "Ir", "Ir", "Ir", "Ir", "Ir", "Ir", "Ir", "Ir", "Ir", "Hf", "Hf", "Hf", "Hf", "Ir", "Ir", "Ir", "Ir"], "cartesian_positions_angstrom": [[-7.974, -0.901, -15.715], [-4.603, 1.56, -15.658], [-1.26, 4.102, -15.615], [-9.655, 1.151, -15.661], [-12.997, -1.284, -15.645], [-11.306, 3.262, -15.574], [-6.322, 3.65, -15.57], [-2.907, -0.455, -15.579], [-3.772, 3.864, -14.365], [-10.493, -1.15, -14.344], [-0.407, 6.41, -14.285], [-2.075, 1.841, -14.308], [-7.015, 1.408, -14.263], [-5.432, -0.698, -14.254], [-12.158, 0.988, -14.204], [-8.797, 3.426, -14.205], [-7.62, -1.116, -13.395], [-9.836, 1.4, -13.309], [-12.924, -1.288, -12.932], [-1.302, 4.028, -12.763], [-3.114, -0.299, -12.787], [-6.357, 3.642, -12.765], [-11.142, 3.229, -12.58], [-1.628, 1.397, -12.006], [-12.815, 1.675, -11.907], [-4.632, 4.842, -11.857], [-3.738, 2.509, -11.757], [-8.592, 4.027, -11.799], [-8.907, -0.083, -11.691], [-10.953, -1.393, -11.493], [-1.73, 5.692, -11.014], [-4.478, 0.369, -10.705], [-13.327, -2.936, -10.735], [-5.927, 2.639, -10.656], [-9.566, 2.257, -10.61], [-13.413, -0.527, -10.607], [-7.01, 0.536, -10.454], [-11.331, 0.586, -10.44], [-2.262, 3.567, -10.33], [-0.013, 0.038, -8.391], [-3.86, 0.023, -8.375], [-9.629, 3.246, -8.346], [-5.782, 3.291, -8.343], [-7.612, 0.0, -8.212], [-11.541, 0.038, -8.174], [-1.933, 3.319, -8.05], [-7.704, 4.394, -7.532], [-11.545, -2.246, -7.509], [-3.909, 4.474, -7.492], [-1.926, 1.056, -7.471], [-9.567, 1.09, -7.431], [-13.457, 1.182, -7.436], [-5.72, 1.119, -7.417], [-7.693, 4.442, -5.104], [-3.846, 4.442, -5.104], [-5.77, 1.11, -5.104], [0.0, 4.442, -5.104], [-1.923, 1.11, -5.104], [-9.616, 1.11, -5.104], [-11.539, -2.221, -5.104], [-5.77, -1.11, -4.318], [-1.923, 5.552, -4.318], [-3.846, 2.221, -4.318], [-11.539, 2.221, -4.318], [0.0, 2.221, -4.318], [-7.693, 2.221, -4.318], [-9.616, -1.11, -4.318], [-5.77, -1.11, -1.963], [-1.923, 5.552, -1.963], [-3.846, 2.221, -1.963], [-11.539, 2.221, -1.963], [0.0, 2.221, -1.963], [-7.693, 2.221, -1.963], [-9.616, -1.11, -1.963], [-3.846, 0.0, -1.178], [0.0, 6.662, -1.178], [-1.923, 3.331, -1.178], [-9.616, 3.331, -1.178], [-11.539, 0.0, -1.178], [-5.77, 3.331, -1.178], [-7.693, 0.0, -1.178], [-3.846, 0.0, 1.178], [0.0, 6.662, 1.178], [-1.923, 3.331, 1.178], [-9.616, 3.331, 1.178], [-11.539, 0.0, 1.178], [-5.77, 3.331, 1.178], [-7.693, 0.0, 1.178], [-1.923, 1.11, 1.963], [-11.539, -2.221, 1.963], [0.0, 4.442, 1.963], [-7.693, 4.442, 1.963], [-9.616, 1.11, 1.963], [-3.846, 4.442, 1.963], [-5.77, 1.11, 1.963], [-1.923, 1.11, 4.318], [-11.539, -2.221, 4.318], [0.0, 4.442, 4.318], [-7.693, 4.442, 4.318], [-9.616, 1.11, 4.318], [-3.846, 4.442, 4.318], [-5.77, 1.11, 4.318], [0.0, 2.221, 5.104], [-9.616, -1.11, 5.104], [-11.539, 2.221, 5.104], [-5.77, -1.11, 5.104], [-7.693, 2.221, 5.104], [-1.923, 5.552, 5.104], [-3.846, 2.221, 5.104], [-13.3, -1.281, 7.423], [-2.047, 5.451, 7.404], [-7.588, 2.336, 7.414], [-9.439, -0.988, 7.435], [-5.753, -0.994, 7.515], [-11.475, 2.173, 7.486], [-3.985, 2.222, 7.555], [-9.561, 3.436, 8.05], [-0.059, 6.445, 8.167], [-11.431, -0.11, 8.167], [-7.596, 0.183, 8.35], [-3.828, -0.002, 8.416], [-5.919, 3.595, 8.635], [-0.922, 3.624, 8.761], [-3.239, 3.876, 9.031], [-12.639, 1.338, 9.962], [-9.203, 3.351, 10.316], [-2.354, 2.045, 10.342], [-0.76, 0.069, 10.401], [-7.741, 1.445, 10.411], [-11.247, -0.549, 10.524], [-4.726, 4.66, 10.836], [-3.201, -0.163, 10.735], [-6.844, 3.612, 10.951], [-13.463, -1.131, 11.265], [-10.022, 1.318, 11.374], [-4.952, 1.749, 11.527], [-8.364, -0.881, 11.512], [-11.674, 3.463, 11.575], [-1.618, 4.355, 11.579], [-5.804, -0.64, 12.581], [-2.463, 1.938, 12.721], [-7.478, 1.443, 12.777], [-12.52, 1.139, 12.755], [-9.16, 3.587, 12.786], [-0.698, -0.077, 12.828], [-10.826, -0.966, 12.853], [-4.086, 3.992, 12.933], [-4.973, 1.69, 14.129], [-8.31, -0.787, 14.153], [-6.659, 3.781, 14.2], [-1.597, 4.249, 14.19], [-11.688, 3.409, 14.201], [-13.36, -1.145, 14.208], [-3.267, -0.342, 14.219], [-10.008, 1.312, 14.219], [-5.803, -0.579, 15.529], [-2.421, 1.945, 15.564], [-9.164, 3.596, 15.579], [-12.53, 1.11, 15.576], [-4.134, 3.993, 15.632], [-0.749, -0.136, 15.592], [-7.488, 1.508, 15.569], [-10.842, -0.976, 15.601], [-4.975, 1.697, 16.933], [-1.576, 4.235, 16.967], [-8.311, -0.776, 16.954], [-11.688, 3.391, 16.962], [-6.643, 3.8, 16.928], [-3.276, -0.364, 16.92], [-9.994, 1.313, 16.939], [-13.365, -1.186, 16.93], [-4.117, 3.998, 18.289], [-0.752, -0.147, 18.326], [-7.469, 1.515, 18.313], [-10.839, -0.976, 18.317], [-2.432, 1.935, 18.272], [-12.529, 1.105, 18.331], [-5.796, -0.571, 18.327], [-9.16, 3.608, 18.333], [-3.276, -0.368, 19.658], [-13.363, -1.201, 19.674], [-6.653, 3.81, 19.679], [-9.989, 1.315, 19.655], [-4.954, 1.722, 19.689], [-1.596, 4.213, 19.732], [-8.315, -0.766, 19.736], [-11.68, 3.395, 19.696]]}}], "notes_on_the_results": {"notes": ["the chemical potentials given are in the middle of the range that the two crystals allow; the search could add or remove atoms at those, as if from a reservoir, and the interface energy includes what that gained; had the two crystals been their only source, with pure elements left over, the same cells would give about 0.0 J/m², or less if those elements reacted in turn", "in 1 of its 2 cells the two crystals have mixed, so the interface isn't abrupt: the barrier there is that of the mixed layer found, and not of the contact's own crystal and face, and the interface energy includes the heat of that reaction, as far as this thin cell and short search let it go"]}, "run_times": ["structure search with the learned potential PET-MAD, 4 runs (173 to 224 atoms): 777 to 1,254 s each on 16 vCPUs (AMD EPYC).", "r²SCAN relaxation in our DFT code, 2 runs (187 to 224 atoms): 278 to 365 s each on 16 vCPUs (AMD EPYC).", "r²SCAN single point in our DFT code (224 atoms): 766 s on 60 vCPUs (AMD EPYC).", "r²SCAN single point in our DFT code (187 atoms): 172 s on 16 vCPUs (AMD EPYC)."]}